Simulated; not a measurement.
{"formula": "ScNb3Ru4", "space_group": "Pmmm", "property": "magnetic ground state among collinear orders", "method": {"name": "r²SCAN", "program": "dft", "known_error": "On metals with no moment on V to Ni or in an f shell in our tests, it told rightly whether a magnet has a net moment or is an antiferromagnet in 4 of 7, gave moments to 7 of 18 that have no magnetic order, and made weak magnets' moments several times too large. Its competing phases and elements may have used any of our builds. Put on one zero, their energies agreed within 0.13 meV per atom in nine of ten, but about one magnetic run in fifty ended in another state."}, "notes": ["The moments are spins alone, and a site's is that within a sphere whose radius is about 0.4 of its atom's shortest bond.", "A label such as Ru1 counts that element's sites, in the structure's order.", "The polarisation is averaged over about 0.1 eV."], "caution": "Some of these results are doubtful; see the notes after them.", "structure": {"cell": {"a": 3.154, "b": 4.495, "c": 8.952}, "sites": [["Sc", "1a", 0, 0, 0], ["Nb", "1c", 0, 0, 0.5], ["Nb", "2r", 0, 0.5, 0.2496], ["Ru", "1f", 0.5, 0.5, 0], ["Ru", "1h", 0.5, 0.5, 0.5], ["Ru", "2s", 0.5, 0, 0.2551]], "relaxed_in": "r²SCAN", "starting_structure": "a calculated one from the Alexandria database"}, "values": {"magnetic_order": "ferromagnetic", "kind_of_order_is_decided_in_this_method": false, "net_moment_μB_per_formula_unit": 0.51, "magnetisation_T": 0.047, "site_moments_μB": {"Ru1": 0.07, "Ru2": 0.28, "Ru3": 0.11}, "spin_polarisation_at_fermi_level_percent": 41, "list_of_orders": [{"order": "parallel spins", "energy_meV_per_magnetic_atom": 0}, {"order": "spins opposed in none of the Ru2–Ru2 pairs at 4.49 Å and all at 8.95 Å (0.2 μB on Ru)", "energy_meV_per_magnetic_atom": 1.7}, {"order": "spins opposed in all of the Ru2–Ru2 pairs at 4.49 Å and all at 8.95 Å", "energy_meV_per_magnetic_atom": 4.8}, {"order": "spins opposed in all of the Ru2–Ru2 pairs at 4.49 Å and none at 8.95 Å", "energy_meV_per_magnetic_atom": 5.1}]}, "ground_state": {"method": "r²SCAN", "program": "dft", "energy_above_hull_meV_per_atom": 52}, "notes_on_the_results": {"notes": ["By their coarse meshes of k-points, the list's energies can be several meV off.", "The magnetic order is undecided, since the lowest states are too close to rank with confidence. One of them has opposed spins and no net moment, and the values are for another. DFT often gives a metal weak moments that the real one lacks, so this one's may not be real.", "This is the lowest state found from ten collinear starts. The list's distances and energies, per magnetic atom, are from rougher runs with fewer k-points, on the structure relaxed from parallel spins. With the full k-points, and relaxed only where that promised a gain, the best other state lies 3.5 meV per magnetic atom higher. The list leaves out the state without moments, which lies at +6.6. The atoms that count as magnetic here are 1/4 of the Ru."]}}